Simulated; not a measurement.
{"formula": "BaFeCm2S5", "space_group": "I4cm", "property": "relaxed structure and formation energy", "method": {"name": "r²SCAN", "program": "dft", "known_error": "On compounds of Pa to Cm in our tests, with or without rVV10, it missed over 50 measured formation enthalpies by 0.07 to 0.08 eV per atom and 147 volumes by 2.2% on average."}, "notes": ["DFT took every step of the relaxation. No distortion of lower symmetry was looked for, except any that an order of spins or orbitals brings, so the crystal may be unstable against one.", "In our tests the cohesive energies of 22 transition metals missed by 0.4 eV per atom on average, and a compound carries its elements' errors in proportion.", "In our tests the cohesive energies of Th to Cm missed by up to 1 eV per atom.", "The density takes Cm's mass number as 247.", "A label such as S1 counts that element's sites, in the structure's order.", "Curium has no stable isotope, so this crystal is radioactive.", "r²SCAN can choose the wrong magnetic order, or give one to a crystal that really has none."], "caution": "Some of these results are doubtful; see the notes after them.", "structure": {"cell": {"a": 7.79, "c": 13.486}, "sites": [["Ba", "4a", 0, 0, 0], ["Fe", "4b", 0.5, 0, 0.0044], ["Cm", "8c", 0.1621, 0.6621, 0.2524], ["S", "4a", 0, 0, 0.2512], ["S", "8c", 0.147, 0.647, 0.8832], ["S", "8c", 0.1512, 0.6512, 0.6153]], "relaxed_in": "r²SCAN", "before_relaxation": {"source": "a guess, made by putting other elements into another crystal's structure, with its cell estimated from like compounds, by learned potentials and a fit to DFT's volumes", "space_group": "I4/mcm", "cell": {"a": 7.794, "c": 13.437}, "sites": [["Ba", "4a", 0, 0, 0.25], ["Fe", "4b", 0, 0.5, 0.25], ["Cm", "8h", 0.1619, 0.6619, 0], ["S", "4c", 0, 0, 0], ["S", "16l", 0.1476, 0.6476, 0.3661]]}}, "values": {"formation_energy_eV_per_atom": -1.939, "cohesive_energy_eV_per_atom": 5.17, "band_gap_eV": 0.41, "gap_is_direct": false, "least_direct_gap_eV": 0.56, "density_g_per_cm3": 6.88, "volume_Å3_per_atom": 22.74, "magnetic_order": "ferrimagnetic", "kind_of_order_is_decided_in_this_method": true, "net_moment_μB_per_formula_unit": 10.0, "dimensions_of_bonding": 3, "is_polar": true, "nearest_neighbours_Å": {"Fe–S": 2.24, "Cm–S": 2.75, "Ba–S": 3.35}, "neighbours": {"Ba": "10 S at 3.35 to 3.39 Å", "Fe": "4 S (2 at 2.24 and 2 at 2.30 Å) [FeS₄ tetrahedron, angles 89 to 118°]", "Cm": "8 S at 2.75 to 3.06 Å", "S1": "4 Cm at 2.92 Å and 2 Ba at 3.36 and 3.39 Å", "S2": "1 Fe at 2.30 Å, 3 Cm (1 at 2.75 and 2 at 2.99 Å) and 2 Ba at 3.37 Å", "S3": "1 Fe at 2.24 Å, 3 Cm (1 at 2.77 and 2 at 3.06 Å) and 2 Ba at 3.35 Å"}, "shortest_distances_of_other_pairs_Å": {"Cm–Cm": 3.57, "Fe–Cm": 3.79, "Ba–Fe": 3.9}}, "notes_on_the_results": {"notes": ["The crystal's relaxation began in space group I4/mcm with 18 atoms in the primitive cell, and didn't keep that symmetry.", "Through its 10 S, Ba shares faces with 8 Cm, edges with 4 Ba and 4 Fe, and corners with 2 Ba and 8 Cm. Through its 4 S, Fe shares edges with 4 Ba and 4 Cm, and corners with 4 Cm. Through its 8 S, Cm shares faces with 4 Ba and 5 Cm, edges with 2 Fe, and corners with 4 Ba, 2 Fe and 2 Cm.", "The formation energy is relative to bcc Ba, ferromagnetic bcc Fe, antiferromagnetic distorted double hcp Cm and orthorhombic S₈.", "No energy above the hull was calculated in this method.", "The band gap is indirect, from Γ to the zone-boundary point k = (0.5, 0.5, 0). Both edges of the gap belong to the majority spin. The least direct gap within one spin lies at the zone-boundary point k = (0.5, 0.5, 0). Here k is in the reciprocal axes of the conventional cell.", "Without a U, the gap in r²SCAN of a compound with moments on an open d shell can be several times too narrow.", "The d and f electrons can settle in several states here, and a plain start needn't reach the lowest. So after a first relaxation and search of the magnetic orders, the DFT code searched for it, on coarse settings and with no symmetry imposed. The r²SCAN structure and order were then found again, starting from that search's orbitals. A lower state may still exist, as in a larger cell. Each search of the orbitals was also tried with a negligible U, of 10⁻⁶ eV, which can change where it ends. The crystal isn't compared with competing phases, since their orbitals weren't searched in that way. The ground state wasn't run with spin–orbit coupling, since such a run can't be started from chosen orbitals here."]}, "run_times": {"relaxation_and_ground_state": ["r²SCAN single point, 25 runs (spin-polarised): from 63 s (18 atoms, 3×3×3 k-mesh) to 15 min (18 atoms, 75 k-points) on 4 vCPUs (Intel Xeon), summing to 2.5 h.", "r²SCAN single point, 19 runs (spin-polarised): from 21 s (36 atoms, 64 k-points, light settings) to 7.4 min (36 atoms, 128 k-points) on 16 vCPUs, summing to 26 min.", "r²SCAN relaxation, 3 runs (spin-polarised): from 3.0 min (18 atoms, 5×5×5 k-mesh, 6 steps) to 6.0 min (18 atoms, 256 k-points, 5 steps) on 16 vCPUs (Intel Xeon), summing to 15 min.", "r²SCAN relaxation, 4 runs (18 atoms, spin-polarised): from 5.2 min (5×5×5 k-mesh, 2 steps) to 24 min (75 k-points, 13 steps) on 4 vCPUs (Intel Xeon), summing to 52 min.", "r²SCAN search for the lowest filling of the orbitals, 6 runs (18 atoms, 2×2×2 k-mesh, spin-polarised, light settings): 58 s to 6.3 min each on 4 vCPUs (Intel Xeon), summing to 18 min.", "r²SCAN single point with band energies, 2 runs (18 atoms, 5×5×5 k-mesh, spin-polarised): 3.6 min (bands at 9 k-points) and 5.9 min (bands at 40 k-points) on 4 vCPUs (Intel Xeon).", "Together these used 26 vCPU-hours."]}}